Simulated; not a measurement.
{"formula": "ErZnIn", "space_group": "P6_3/mmc", "property": "plasma frequency and Fermi velocity", "method": {"name": "r²SCAN", "program": "Our DFT code and BoltzTraP2 26.3.1", "known_error": "In our tests on 28 metals, its plasma frequencies missed the measured ones by 13% in the median and were mostly too high, most of all in the magnets Fe and FeSn, at 1.7 and 2.6 times the measured."}, "notes": ["BoltzTraP2 interpolated the bands from 2156 irreducible k-points. The sums over the Fermi surface are at 300 K, without spin–orbit coupling. The plasma frequency is Drude's, unscreened. All electrons are taken to have one mean free path λ, which isn't calculated. Correlations that make electrons heavier are left out.", "The remaining notes are on the crystal's structure and ground state.", "A real form can lie above another if it is made at high pressure or temperature. DFT can also misrank two forms, as r²SCAN puts rutile above anatase, and hcp Co above bcc.", "Er is calculated as trivalent, with its 4f electrons held in the core, so their moment and levels are left out. Its PAW file is pslibrary's, regenerated with an added f projector that was set by agreement with VASP."], "caution": "The crystal's structure or ground state is in some doubt; see the notes after the results.", "values": {"plasma_frequency_eV": 4.22, "rms_fermi_velocity_1e5_m_per_s": 4.83, "resistivity_times_mean_free_path_1e-16_ohm_m2": 15.8, "lowest_plasma_frequency_eV": 3.49, "highest_plasma_frequency_eV": 4.54, "resistivity_times_mean_free_path_along_best_axis_1e-16_ohm_m2": 14.8, "resistivity_times_mean_free_path_along_worst_axis_1e-16_ohm_m2": 18.5}, "structure": {"cell": {"a": 4.597, "c": 7.17}, "sites": [["Er", "2a", 0, 0, 0], ["Zn", "2c", "1/3", "2/3", 0.25], ["In", "2d", "1/3", "2/3", 0.75]], "relaxed_in": "r²SCAN", "starting_structure": "a calculated one from the Materials Project"}, "ground_state": {"method": "r²SCAN", "program": "our DFT code", "energy_above_hull_meV_per_atom": 53, "magnetic_order_without_4f_moments": "none"}, "notes_on_the_results": {"notes": ["The plasma frequency is 4.54 eV in the ab plane and 3.49 along c, with a root mean square of 4.22. On their own k-mesh, these sums have 0.64 states per eV and atom at the Fermi level.", "The resistivity times λ is 14.8 × 10⁻¹⁶ Ω m² in the ab plane and 18.5 along c, with a harmonic mean of 15.8.", "The remaining notes are on the crystal's structure and ground state.", "The crystal lies 53 meV per atom above another structure of this formula, one built by analogy with a form of ErZnGa, in space group P6_3mc."]}, "run_times": {"this_property": ["Our DFT code, r²SCAN single point with band energies, 2 runs (6 atoms, 486 k-points): 12 s (bands at 56 k-points) and 14 s (bands at 120 k-points) on 4 vCPUs (AMD EPYC).", "Our DFT code, r²SCAN single point with band energies, 8 runs (6 atoms, 486 k-points): from 7 s (bands at 308 k-points) to 13 s (bands at 1,078 k-points) on 16 vCPUs (AMD EPYC), summing to 75 s.", "BoltzTraP2, band interpolation and Boltzmann transport, 5 runs (6 atoms): from 13 s (5 bands, 56 irreducible k-points) to 63 s (6 bands, 2,156 irreducible k-points) on 4 vCPUs (AMD EPYC), summing to 2.1 min.", "Together these used 30 vCPU-minutes."]}}